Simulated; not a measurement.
{"formula": "BaSc2S4", "space_group": "Cmcm", "property": "spin–orbit splittings at the band edges", "method": {"name": "r²SCAN with spin–orbit coupling", "program": "dft", "known_error": "In our tests on 11 semiconductors with no atom heavier than tellurium, r²SCAN's split-off energies were typically 5% under the measured ones (in Carrier and Wei, arXiv:cond-mat/0403409), while its gaps are usually too narrow, and its spin splittings have had only one test against measurement (Sakano et al., arXiv:1205.3005)."}, "notes": ["The bands, and so the gap, were made self-consistent with spin–orbit coupling, with no atom moved.", "The crystal has an inversion, which with time reversal keeps every level twofold, so no band's spins are split.", "Coordinates of k are in the reciprocal axes of the conventional cell.", "The remaining notes are on the crystal's structure and ground state.", "The gap in r²SCAN is typically 20 to 30% too narrow, by our tests."], "caution": "The crystal's structure or ground state is in some doubt; see the notes after the results.", "structure": {"cell": {"a": 3.881, "b": 12.588, "c": 13.099}, "sites": [["Ba", "4c", 0, 0.1087, 0.25], ["Sc", "8f", 0, 0.3642, 0.0658], ["S", "4a", 0, 0, 0], ["S", "4c", 0, 0.4208, 0.25], ["S", "8f", 0, 0.2649, 0.6053]], "relaxed_in": "r²SCAN", "starting_structure": "a calculated one from the Alexandria database"}, "values": {"r²SCAN_gap_without_the_coupling_eV": 1.22, "r²SCAN_gap_with_the_coupling_eV": 1.2, "valence_top_at": "Γ", "conduction_bottom_at": "zone-boundary point k = (0, 1, 0)", "valence_spin_splitting_meV": 0, "valence_spin_splitting_coefficient_α_eV_Å": 0, "conduction_spin_splitting_meV": 0, "conduction_spin_splitting_coefficient_α_eV_Å": 0}, "ground_state": {"method": "r²SCAN", "program": "dft", "energy_above_hull_meV_per_atom": 37, "magnetic_order": "none"}, "notes_on_the_results": {"notes": ["Without the coupling, neither edge is a threefold level that lies clear of the other bands, so no split-off energy is given.", "The remaining notes are on the crystal's structure and ground state.", "The crystal lies 37 meV per atom above another structure of this formula, one built by analogy with a form of SrSc₂S₄, in space group Pnma."]}, "run_times": {"this_property": ["r²SCAN+SOC single point with band energies (14 atoms, 40 k-points, with a search for the band edges over many further k-points): 13 s on 16 vCPUs (AMD EPYC)."]}}